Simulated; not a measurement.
{"formula": "Y2Pt5Ga4", "space_group": "Fmmm", "property": "electric field gradients and quadrupole couplings", "method": {"name": "r²SCAN", "program": "dft", "known_error": "These runs use's own PAW data, which differ from the ground state's."}, "notes": ["The gradients are for atoms at rest. Vzz is the tensor's principal value of largest size. A coupling is the size of eQVzz/h, for the isotope's tabulated quadrupole moment Q (Stone, IAEA, INDC(NDS)-0833, 2021). A site's number counts its element's sites in the structure's order.", "Spin–orbit coupling is left out, which can move the gradients at and beside Pt. In our tests it moved some heavy elements' by next to nothing, and Bi's in Bi₂Se₃ by over half."], "caution": "Some of these results are doubtful; see the notes after them.", "values": {"sites": {"Y": {"Vzz_1e21_V_per_m2": -2.5, "asymmetry": 0.74}, "Pt1": {"Vzz_1e21_V_per_m2": -3.32, "asymmetry": 0.99}, "Pt2": {"Vzz_1e21_V_per_m2": 14.4, "asymmetry": 0.45, "Vzz_axis": "along c"}, "Pt3": {"Vzz_1e21_V_per_m2": -12.9, "asymmetry": 0.75, "Vzz_axis": "along a"}, "Ga": {"Vzz_1e21_V_per_m2": -9.63, "asymmetry": 0.6, "isotope": "69Ga", "quadrupole_coupling_size_MHz": 39.8, "highest_NQR_line_MHz": 21.1}}}, "structure": {"cell": {"a": 5.568, "b": 9.423, "c": 15.458}, "sites": [["Y", "8i", 0, 0, 0.3755], ["Pt", "4a", 0, 0, 0], ["Pt", "8e", 0.25, 0.25, 0], ["Pt", "8f", 0.25, 0.25, 0.25], ["Ga", "16m", 0, 0.1555, 0.1309]], "relaxed_in": "r²SCAN", "starting_structure": "a guess, made by putting other elements into a known structure and scaling its cell"}, "ground_state": {"method": "r²SCAN", "program": "dft", "energy_above_hull_meV_per_atom": 110, "magnetic_order": "none"}, "notes_on_the_results": {"notes": ["At Pt1, a coarser mesh of k-points changes the gradient by 6%.", "By Löwdin's projections in the DFT code, Pt1's d orbitals hold 8.93 electrons, and dxy + dx²−y² − (dxz + dyz)/2 − dz² is +0.12, with z along the axis of Vzz; Pt2's d orbitals hold 8.98 electrons, and dxy + dx²−y² − (dxz + dyz)/2 − dz² is −0.07, with z along the axis of Vzz; Pt3's d orbitals hold 9.01 electrons, and dxy + dx²−y² − (dxz + dyz)/2 − dz² is +0.12, with z along the axis of Vzz. These counts move charge from anions to cations, so they compare only between sites with like neighbours, and to about 0.03 electron. A positive imbalance makes Vzz more positive, but uneven p orbitals, which aren't counted, often outweigh it.", "The gradient at Pt1, Pt2 and Pt3 is what is left of large parts that cancel.", "At Y and Ga, a coarser mesh of k-points may change the gradient by up to a quarter, or by 0.04 × 10²¹ V/m² where it is small.", "We haven't compared a gradient at Pt1, Pt2 and Pt3 with measurement, so the known error doesn't cover it.", "Where the asymmetry is near 1, Vzz's sign and axis say little."]}, "run_times": {"this_property": ["r²SCAN single point with electric field gradients (11 atoms, 980 k-points): 2.3 min on 4 vCPUs (Intel Xeon).", "r²SCAN single point with electric field gradients on a coarser k-mesh as a check (11 atoms, 448 k-points): 98 s on 4 vCPUs (Intel Xeon).", "r²SCAN single point (11 atoms, 448 k-points): 50 s on 4 vCPUs (AMD EPYC).", "Together these used 19 vCPU-minutes."]}}